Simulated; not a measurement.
{"material": "NbAu₂ on 6H-SiC(000-1)", "family": "contacts to silicon carbide", "design": {"semiconductor": "6H-SiC", "face": "(000-1)", "contact": "NbAu2"}, "name": "NbAu₂ on 6H-SiC(000-1)", "semiconductor": "6H-SiC", "semiconductor_face": "(000-1)", "contact": "NbAu2", "contact_structure": "relaxed from COD 1510446", "contact_space_group": "P6/mmm", "spin": "none, so any magnetic order is left out", "terminating_element": null, "segregated_element": null, "method": "Periodic cells of alternating semiconductor and contact, each with two interfaces and its own orientation of the contact, which takes the strain. The learned potential PET-MAD chose each cell's endings and arrangement. Our DFT code then relaxed all but the semiconductor's middle in r²SCAN (PAW, 480 eV). A barrier joins r²SCAN's Fermi level to the bulk's HSE06 band edges through the electrostatic potential in that middle, with spin–orbit coupling in the valence edge. It is the named face's, and the interface energy is the mean of that face's and the opposite one's. The interface energy is against the bulk semiconductor and the strained contact, whose strain energy is the learned potential's, at the chemical potentials given, which are in the middle of any range that is left free, and against the pure element for any added atoms. That with no reservoir has each cell at the potentials that favour it least, of those that the two crystals allow. A relaxation has settled once its forces are under 0.12 eV/Å and the next step promises under 0.03 eV, or once they are under 0.35 eV/Å and two steps have gained under 0.03 eV.", "check_against_measurements": {"summary": "This method failed its comparison with measurements on such contacts. Against 8 published barriers of cleanly laid or reacted contacts on bare 6H-SiC, it was 0.39 eV off (root mean square), and 0.18 eV too high on average. Seven more, on oxygen-covered 3C-SiC, were 0.71 eV too low. Over all 15, the difference between two contacts was 0.51 eV off, which is worse than the 0.41 eV of predicting none, and had the right sign in only 12 of 23 pairs that differ by 0.2 eV or more. Most compounds, and interface energies, are unchecked. The calculated gaps are 0.11 to 0.14 eV under the measured ones in Hara's thesis (Kyoto University). So these values are this method's, and aren't known to be a real contact's.", "properties": {}}, "notes": ["on this polar face the barrier is rough, as the potential's slope in the semiconductor's middle is followed in a straight line to the face", "every interface is clean and at 0 K; the search lets the outer 3 to 4 Å of each crystal mix, which for a reactive metal can take up most or all of the contact, as that may be only 11 Å thick", "the search is short and can miss the lowest arrangement, and the barriers have no image lowering or band bending", "the k-mesh is shifted to leave out the zone's centre, so states at a band's very edge aren't sampled; a negative barrier means that the Fermi level lies in the band, and its size is rough", "VASP supplied the band edges' small steps from the k-mesh to the true extrema, and the spin–orbit shift", "the search could add or remove outer atoms, so the element that meets the contact needn't be the one that usually ends this face"], "electron_barrier_eV": 1.82, "hole_barrier_eV": 1.09, "hse06_band_gap_eV": 2.91, "interface_energy_J_per_m2": 1.77, "interface_energy_with_no_reservoir_J_per_m2": 2.11, "values_are": "means over the cells", "cells_without_a_result": 0, "barrier_standard_error_eV": 0.19, "barrier_standard_error_is": "from the 0.27 eV by which such a contact's cells usually scatter", "chemical_potentials_against_the_elements_eV": {"Si": -0.36, "C": -0.36, "Nb": -0.25, "Au": -0.13}, "cells": [{"contact_face": "(0001)", "contact_strains_percent": [0.8, 0.8], "area_angstrom2": 57.4, "formula": "C56Au30Nb16Si61", "electron_barrier_eV": 1.68, "hole_barrier_eV": 1.23, "interface_energy_J_per_m2": 1.82, "rough_electron_barrier_at_the_opposite_face_eV": 1.11, "k_mesh": [4, 4, 1], "largest_force_eV_per_angstrom": 0.101, "relaxation_settled": true, "thickest_mixed_layer_angstrom": 0.0, "contact_atoms": 46, "contact_atoms_over_3.6_angstrom_from_the_semiconductors": 30, "structure_from_the_learned_potential": {"lattice_angstrom": [[6.153, 5.329, 0.0], [-7.692, 2.664, 0.0], [-1.558, -0.881, 36.067]], "species": ["Au", "Au", "Au", "Au", "Au", "Au", "Nb", "Nb", "Nb", "Au", "Au", "Au", "Au", "Au", "Au", "Nb", "Si", "Si", "Si", "Si", "Si", "Si", "C", "C", "C", "C", "C", "C", "C", "Si", "Si", "Si", "Si", "Si", "Si", "Si", "C", "C", "C", "C", "C", "C", "C", "Si", "Si", "Si", "Si", "Si", "Si", "Si", "C", "C", "C", "C", "C", "C", "C", "Si", "Si", "Si", "Si", "Si", "Si", "Si", "C", "C", "C", "C", "C", "C", "C", "Si", "Si", "Si", "Si", "Si", "Si", "Si", "C", "C", "C", "C", "C", "C", "C", "Si", "Si", "Si", "Si", "Si", "Si", "Si", "C", "C", "C", "C", "C", "C", "C", "Si", "Si", "Si", "Si", "Si", "Si", "Si", "C", "C", "C", "C", "C", "C", "C", "Si", "Si", "Si", "Si", "Si", "Si", "Si", "C", "C", "C", "C", "C", "C", "C", "Si", "Si", "Si", "Si", "Si", "Si", "Nb", "Nb", "Nb", "Au", "Au", "Au", "Au", "Au", "Au", "Nb", "Nb", "Nb", "Au", "Au", "Au", "Au", "Au", "Au", "Nb", "Nb", "Nb", "Au", "Au", "Au", "Au", "Au", "Au", "Nb", "Nb", "Nb"], "cartesian_positions_angstrom": [[0.532, 0.879, -15.399], [-2.57, 4.435, -15.4], [2.06, 5.343, -15.398], [-0.519, 6.206, -15.388], [-2.027, 1.768, -15.388], [2.57, 2.681, -15.385], [0.004, 3.557, -14.136], [-4.608, 2.668, -14.109], [4.62, 4.446, -14.005], [0.318, 1.166, -12.698], [-2.226, 4.478, -12.698], [1.916, 5.024, -12.696], [-2.381, 1.722, -12.678], [-0.394, 6.537, -12.679], [2.784, 2.408, -12.675], [4.62, 4.445, -11.026], [0.013, 1.739, -10.384], [-1.577, 4.452, -10.384], [1.568, 4.474, -10.383], [-3.049, 1.782, -10.35], [-0.01, 7.083, -10.35], [-4.63, 4.466, -10.348], [0.001, 3.555, -9.849], [3.073, 3.568, -9.754], [-1.544, 6.21, -9.753], [-1.526, 0.89, -9.754], [-6.142, 3.536, -9.739], [-3.098, 3.556, -9.74], [1.55, 6.24, -9.739], [0.001, 3.555, -7.898], [-1.554, 6.223, -7.886], [3.09, 3.566, -7.886], [-1.534, 0.874, -7.886], [-6.149, 3.552, -7.849], [-3.081, 3.553, -7.85], [1.54, 6.224, -7.849], [1.538, 2.673, -7.263], [-0.005, 5.327, -7.263], [-1.532, 2.663, -7.264], [-3.08, 5.33, -7.245], [3.079, 5.334, -7.245], [-1.536, 7.992, -7.245], [-4.614, 2.666, -7.229], [-4.614, 2.666, -5.338], [-3.076, 5.331, -5.349], [-1.533, 2.665, -5.357], [-0.001, 5.326, -5.357], [0.0, -0.0, -5.349], [1.538, 2.67, -5.357], [3.079, 5.33, -5.349], [-6.154, 3.556, -4.721], [3.076, 3.553, -4.722], [-3.072, 3.553, -4.721], [-1.537, 6.217, -4.722], [-1.537, 0.89, -4.722], [0.001, 3.553, -4.723], [1.537, 6.215, -4.721], [-6.153, 3.553, -2.831], [3.077, 3.553, -2.831], [-3.077, 3.553, -2.831], [-1.538, 6.217, -2.831], [-1.538, 0.888, -2.831], [0.0, 3.553, -2.831], [1.538, 6.217, -2.831], [0.0, 1.776, -2.204], [1.538, 4.441, -2.204], [-4.615, 4.441, -2.204], [4.615, 4.441, -2.204], [-3.077, 1.776, -2.204], [-1.538, 4.441, -2.204], [0.0, 7.105, -2.204], [0.0, 1.776, -0.317], [1.538, 4.441, -0.317], [-4.615, 4.441, -0.317], [4.615, 4.441, -0.317], [-3.077, 1.776, -0.317], [-1.538, 4.441, -0.317], [0.0, 7.105, -0.317], [-4.615, 2.664, 0.307], [-3.077, 5.329, 0.307], [-1.538, 2.664, 0.307], [0.0, 5.329, 0.307], [0.0, 0.0, 0.307], [1.538, 2.664, 0.307], [3.077, 5.329, 0.307], [-4.615, 2.664, 2.2], [-3.077, 5.329, 2.2], [-1.538, 2.664, 2.2], [0.0, 5.329, 2.2], [0.0, 0.0, 2.2], [1.538, 2.664, 2.2], [3.077, 5.329, 2.2], [0.0, 1.776, 2.831], [1.538, 4.441, 2.831], [-4.615, 4.441, 2.831], [4.615, 4.441, 2.831], [-3.077, 1.776, 2.831], [-1.538, 4.441, 2.831], [0.0, 7.105, 2.831], [0.003, 1.772, 4.717], [1.541, 4.435, 4.727], [-4.612, 4.442, 4.726], [4.611, 4.439, 4.727], [-3.079, 1.773, 4.718], [-1.538, 4.442, 4.718], [0.001, 7.103, 4.727], [-6.147, 3.549, 5.357], [3.077, 3.55, 5.377], [-3.073, 3.549, 5.33], [-1.54, 6.22, 5.357], [-1.539, 0.889, 5.33], [-0.002, 3.547, 5.33], [1.536, 6.21, 5.358], [-1.536, 0.926, 7.22], [-0.037, 3.531, 7.219], [-3.044, 3.527, 7.22], [-1.545, 6.224, 7.26], [-6.141, 3.55, 7.26], [1.534, 6.202, 7.262], [3.076, 3.548, 7.294], [1.512, 2.666, 7.849], [-0.014, 5.304, 7.847], [-3.07, 5.301, 7.851], [-4.59, 2.658, 7.85], [-0.012, 0.02, 7.847], [3.095, 5.343, 7.853], [-1.539, 2.662, 7.886], [-2.944, 4.909, 9.71], [-0.32, 5.017, 9.704], [1.108, 2.752, 9.708], [-4.188, 2.536, 9.708], [-0.103, 0.43, 9.704], [3.384, 5.644, 9.712], [-1.54, 2.667, 10.348], [3.071, 3.542, 11.281], [-0.006, 7.095, 11.281], [2.601, 6.17, 12.313], [-2.107, 5.302, 12.32], [0.461, 4.46, 12.299], [1.034, 1.818, 12.329], [-4.106, 3.486, 12.293], [5.173, 5.345, 12.306], [-1.543, 2.662, 13.678], [3.071, 3.551, 13.904], [-0.006, 7.104, 13.898], [5.119, 5.332, 15.129], [0.504, 4.434, 15.128], [-4.102, 3.551, 15.123], [2.561, 6.218, 15.137], [-2.055, 5.323, 15.142], [1.016, 1.774, 15.147], [-1.546, 2.667, 16.4], [-0.007, 7.108, 16.52], [3.068, 3.555, 16.548], [5.12, 5.33, 17.906], [0.502, 4.448, 17.906], [-4.117, 3.554, 17.904], [2.56, 6.222, 17.914], [-2.064, 5.325, 17.916], [1.009, 1.784, 17.919], [-1.551, 2.672, 19.272], [-0.012, 7.112, 19.315], [3.064, 3.56, 19.318]]}, "structure_relaxed_in_r2scan": {"lattice_angstrom": [[6.153, 5.329, 0.0], [-7.692, 2.664, 0.0], [-1.535, -0.897, 36.102]], "species": ["Au", "Au", "Au", "Au", "Au", "Au", "Nb", "Nb", "Nb", "Au", "Au", "Au", "Au", "Au", "Au", "Nb", "Si", "Si", "Si", "Si", "Si", "Si", "C", "C", "C", "C", "C", "C", "C", "Si", "Si", "Si", "Si", "Si", "Si", "Si", "C", "C", "C", "C", "C", "C", "C", "Si", "Si", "Si", "Si", "Si", "Si", "Si", "C", "C", "C", "C", "C", "C", "C", "Si", "Si", "Si", "Si", "Si", "Si", "Si", "C", "C", "C", "C", "C", "C", "C", "Si", "Si", "Si", "Si", "Si", "Si", "Si", "C", "C", "C", "C", "C", "C", "C", "Si", "Si", "Si", "Si", "Si", "Si", "Si", "C", "C", "C", "C", "C", "C", "C", "Si", "Si", "Si", "Si", "Si", "Si", "Si", "C", "C", "C", "C", "C", "C", "C", "Si", "Si", "Si", "Si", "Si", "Si", "Si", "C", "C", "C", "C", "C", "C", "C", "Si", "Si", "Si", "Si", "Si", "Si", "Nb", "Nb", "Nb", "Au", "Au", "Au", "Au", "Au", "Au", "Nb", "Nb", "Nb", "Au", "Au", "Au", "Au", "Au", "Au", "Nb", "Nb", "Nb", "Au", "Au", "Au", "Au", "Au", "Au", "Nb", "Nb", "Nb"], "cartesian_positions_angstrom": [[0.506, 0.897, -15.433], [-2.572, 4.448, -15.43], [2.041, 5.335, -15.437], [-0.524, 6.228, -15.419], [-2.056, 1.777, -15.414], [2.557, 2.671, -15.416], [-0.008, 3.568, -14.173], [-4.613, 2.667, -14.242], [4.609, 4.444, -14.144], [0.267, 1.147, -12.723], [-2.249, 4.531, -12.716], [1.95, 5.005, -12.718], [-2.41, 1.764, -12.684], [-0.351, 6.541, -12.69], [2.742, 2.356, -12.694], [4.622, 4.431, -10.842], [0.029, 1.757, -10.424], [-1.569, 4.43, -10.426], [1.547, 4.478, -10.421], [-3.066, 1.79, -10.384], [0.017, 7.09, -10.387], [-4.624, 4.44, -10.393], [0.003, 3.555, -9.836], [3.056, 3.556, -9.75], [-1.523, 6.198, -9.746], [-1.521, 0.902, -9.75], [-6.141, 3.535, -9.742], [-3.092, 3.553, -9.737], [1.554, 6.233, -9.732], [0.002, 3.554, -7.905], [-1.547, 6.22, -7.864], [3.086, 3.563, -7.867], [-1.531, 0.876, -7.867], [-6.144, 3.549, -7.86], [-3.081, 3.549, -7.858], [1.541, 6.225, -7.855], [1.539, 2.669, -7.259], [-0.001, 5.325, -7.256], [-1.53, 2.663, -7.258], [-3.078, 5.329, -7.244], [3.08, 5.332, -7.242], [-1.533, 7.992, -7.243], [-4.613, 2.665, -7.226], [-4.614, 2.664, -5.342], [-3.077, 5.329, -5.348], [-1.533, 2.665, -5.356], [-0.0, 5.325, -5.355], [0.002, -0.001, -5.348], [1.537, 2.667, -5.356], [3.079, 5.33, -5.348], [-6.153, 3.555, -4.72], [3.076, 3.552, -4.722], [-3.073, 3.552, -4.721], [-1.537, 6.216, -4.722], [-1.537, 0.889, -4.722], [0.001, 3.552, -4.722], [1.538, 6.215, -4.72], [-6.153, 3.553, -2.831], [3.077, 3.553, -2.831], [-3.077, 3.553, -2.831], [-1.538, 6.217, -2.831], [-1.538, 0.888, -2.831], [0.0, 3.553, -2.831], [1.538, 6.217, -2.831], [0.0, 1.776, -2.204], [1.538, 4.441, -2.204], [-4.615, 4.441, -2.204], [4.615, 4.441, -2.204], [-3.077, 1.776, -2.204], [-1.538, 4.441, -2.204], [0.0, 7.105, -2.204], [0.0, 1.776, -0.317], [1.538, 4.441, -0.317], [-4.615, 4.441, -0.317], [4.615, 4.441, -0.317], [-3.077, 1.776, -0.317], [-1.538, 4.441, -0.317], [0.0, 7.105, -0.317], [-4.615, 2.664, 0.307], [-3.077, 5.329, 0.307], [-1.538, 2.664, 0.307], [0.0, 5.329, 0.307], [0.0, 0.0, 0.307], [1.538, 2.664, 0.307], [3.077, 5.329, 0.307], [-4.615, 2.664, 2.2], [-3.077, 5.329, 2.2], [-1.538, 2.664, 2.2], [0.0, 5.329, 2.2], [0.0, 0.0, 2.2], [1.538, 2.664, 2.2], [3.077, 5.329, 2.2], [0.0, 1.776, 2.831], [1.538, 4.441, 2.831], [-4.615, 4.441, 2.831], [4.615, 4.441, 2.831], [-3.077, 1.776, 2.831], [-1.538, 4.441, 2.831], [0.0, 7.105, 2.831], [0.001, 1.773, 4.714], [1.539, 4.436, 4.728], [-4.612, 4.443, 4.727], [4.61, 4.44, 4.728], [-3.08, 1.775, 4.715], [-1.537, 4.443, 4.714], [-0.0, 7.104, 4.724], [-6.149, 3.55, 5.35], [3.075, 3.552, 5.373], [-3.07, 3.551, 5.326], [-1.54, 6.22, 5.352], [-1.541, 0.893, 5.327], [-0.005, 3.546, 5.328], [1.535, 6.213, 5.354], [-1.541, 0.926, 7.212], [-0.036, 3.53, 7.212], [-3.042, 3.533, 7.21], [-1.544, 6.221, 7.249], [-6.149, 3.55, 7.245], [1.533, 6.21, 7.253], [3.074, 3.55, 7.29], [1.512, 2.662, 7.848], [-0.009, 5.3, 7.842], [-3.068, 5.305, 7.852], [-4.592, 2.674, 7.838], [-0.021, 0.015, 7.838], [3.089, 5.347, 7.853], [-1.54, 2.663, 7.893], [-2.971, 4.936, 9.711], [-0.309, 5.035, 9.699], [1.132, 2.733, 9.704], [-4.214, 2.568, 9.692], [-0.09, 0.397, 9.695], [3.365, 5.626, 9.71], [-1.543, 2.661, 10.29], [3.064, 3.545, 11.331], [0.006, 7.109, 11.318], [2.605, 6.175, 12.321], [-2.111, 5.31, 12.322], [0.458, 4.474, 12.308], [1.04, 1.831, 12.337], [-4.112, 3.491, 12.32], [5.182, 5.358, 12.301], [-1.541, 2.664, 13.783], [3.084, 3.56, 13.917], [-0.01, 7.102, 13.917], [5.113, 5.332, 15.127], [0.515, 4.427, 15.122], [-4.099, 3.566, 15.135], [2.553, 6.229, 15.133], [-2.042, 5.333, 15.137], [1.022, 1.764, 15.142], [-1.542, 2.666, 16.415], [-0.004, 7.106, 16.519], [3.076, 3.553, 16.542], [5.124, 5.33, 17.9], [0.508, 4.44, 17.896], [-4.105, 3.553, 17.907], [2.564, 6.22, 17.91], [-2.055, 5.329, 17.908], [1.018, 1.779, 17.913], [-1.546, 2.669, 19.26], [-0.002, 7.104, 19.215], [3.071, 3.553, 19.257]]}}, {"contact_face": "(10-10)", "contact_strains_percent": [-1.0, -2.9], "area_angstrom2": 24.6, "formula": "C24Au11Nb6Si27", "electron_barrier_eV": 1.96, "hole_barrier_eV": 0.95, "interface_energy_J_per_m2": 1.73, "rough_electron_barrier_at_the_opposite_face_eV": 1.09, "k_mesh": [6, 6, 1], "largest_force_eV_per_angstrom": 0.038, "relaxation_settled": true, "thickest_mixed_layer_angstrom": 0.0, "contact_atoms": 17, "contact_atoms_over_3.6_angstrom_from_the_semiconductors": 9, "structure_from_the_learned_potential": {"lattice_angstrom": [[4.615, 2.664, 0.0], [-4.615, 2.664, 0.0], [1.851, 1.495, 34.52]], "species": ["Nb", "Nb", "Au", "Au", "Si", "Si", "Si", "Si", "C", "C", "C", "Si", "Si", "Si", "C", "C", "C", "Si", "Si", "Si", "C", "C", "C", "Si", "Si", "Si", "C", "C", "C", "Si", "Si", "Si", "C", "C", "C", "Si", "Si", "Si", "C", "C", "C", "Si", "Si", "Si", "C", "C", "C", "Si", "Si", "Si", "C", "C", "C", "Si", "Si", "Au", "Nb", "Nb", "Au", "Au", "Au", "Au", "Nb", "Nb", "Au", "Au", "Au", "Au"], "cartesian_positions_angstrom": [[1.208, 1.192, -14.909], [-1.081, 2.512, -14.908], [3.17, 1.94, -12.898], [-2.98, 1.912, -12.846], [-0.196, 1.398, -12.681], [1.548, 4.436, -10.417], [3.083, 1.802, -10.421], [-0.009, 1.77, -10.371], [-0.003, 3.557, -9.782], [-3.065, 3.558, -9.78], [-1.545, 0.891, -9.729], [-0.002, 3.556, -7.878], [-3.071, 3.555, -7.88], [3.074, 3.553, -7.857], [0.005, 5.33, -7.251], [1.533, 2.664, -7.248], [-1.537, 2.669, -7.248], [-1.537, 2.667, -5.353], [0.003, -0.0, -5.353], [1.537, 2.664, -5.352], [1.539, 0.889, -4.72], [-1.538, 0.889, -4.722], [0.001, 3.553, -4.719], [1.538, 0.888, -2.831], [-1.538, 0.888, -2.831], [0.0, 3.553, -2.831], [0.0, 1.776, -2.204], [1.538, 4.441, -2.204], [-1.538, 4.441, -2.204], [0.0, 1.776, -0.317], [1.538, 4.441, -0.317], [-1.538, 4.441, -0.317], [-1.538, 2.664, 0.307], [0.0, 0.0, 0.307], [1.538, 2.664, 0.307], [-1.538, 2.664, 2.2], [0.0, 0.0, 2.2], [1.538, 2.664, 2.2], [0.0, 1.776, 2.831], [1.538, 4.441, 2.831], [-1.538, 4.441, 2.831], [-0.004, 1.776, 4.726], [1.538, 4.435, 4.724], [-1.535, 4.44, 4.724], [1.539, 0.886, 5.332], [-1.54, 0.884, 5.356], [0.001, 3.552, 5.356], [-3.059, 3.538, 7.221], [-1.543, 0.902, 7.268], [-0.018, 3.543, 7.268], [-1.544, 2.663, 7.845], [0.004, 0.0, 7.848], [1.537, 2.654, 7.848], [0.158, 0.303, 9.697], [1.352, 2.375, 9.699], [-1.524, 2.661, 10.079], [0.77, 4.008, 11.718], [3.072, 2.668, 11.719], [-1.54, 2.667, 12.85], [0.769, 1.338, 12.882], [-0.394, 4.668, 14.349], [1.917, 3.342, 14.36], [-0.392, 2.007, 15.701], [-2.699, 3.339, 15.702], [-0.401, 4.666, 17.046], [1.914, 3.347, 17.061], [0.75, 1.328, 18.598], [-1.542, 2.688, 18.637]]}, "structure_relaxed_in_r2scan": {"lattice_angstrom": [[4.615, 2.664, 0.0], [-4.615, 2.664, 0.0], [1.807, 1.37, 34.455]], "species": ["Nb", "Nb", "Au", "Au", "Si", "Si", "Si", "Si", "C", "C", "C", "Si", "Si", "Si", "C", "C", "C", "Si", "Si", "Si", "C", "C", "C", "Si", "Si", "Si", "C", "C", "C", "Si", "Si", "Si", "C", "C", "C", "Si", "Si", "Si", "C", "C", "C", "Si", "Si", "Si", "C", "C", "C", "Si", "Si", "Si", "C", "C", "C", "Si", "Si", "Au", "Nb", "Nb", "Au", "Au", "Au", "Au", "Nb", "Nb", "Au", "Au", "Au", "Au"], "cartesian_positions_angstrom": [[1.261, 1.319, -14.843], [-1.022, 2.631, -14.815], [3.122, 1.961, -12.842], [-3.065, 1.829, -12.878], [-0.168, 1.335, -12.657], [1.541, 4.424, -10.431], [3.079, 1.792, -10.391], [-0.011, 1.76, -10.365], [-0.005, 3.547, -9.784], [-3.066, 3.544, -9.787], [-1.548, 0.885, -9.734], [-0.002, 3.548, -7.878], [-3.071, 3.545, -7.879], [3.07, 3.548, -7.859], [0.002, 5.324, -7.254], [1.533, 2.657, -7.25], [-1.538, 2.662, -7.246], [-1.539, 2.663, -5.35], [0.002, -0.004, -5.354], [1.535, 2.66, -5.352], [1.538, 0.886, -4.722], [-1.539, 0.885, -4.726], [-0.001, 3.55, -4.722], [1.538, 0.888, -2.831], [-1.538, 0.888, -2.831], [0.0, 3.553, -2.831], [0.0, 1.776, -2.204], [1.538, 4.441, -2.204], [-1.538, 4.441, -2.204], [0.0, 1.776, -0.317], [1.538, 4.441, -0.317], [-1.538, 4.441, -0.317], [-1.538, 2.664, 0.307], [0.0, 0.0, 0.307], [1.538, 2.664, 0.307], [-1.538, 2.664, 2.2], [0.0, 0.0, 2.2], [1.538, 2.664, 2.2], [0.0, 1.776, 2.831], [1.538, 4.441, 2.831], [-1.538, 4.441, 2.831], [-0.004, 1.78, 4.726], [1.538, 4.438, 4.724], [-1.536, 4.443, 4.724], [1.538, 0.888, 5.329], [-1.54, 0.888, 5.352], [-0.0, 3.556, 5.356], [-3.066, 3.547, 7.211], [-1.543, 0.902, 7.259], [-0.012, 3.553, 7.266], [-1.546, 2.67, 7.843], [0.003, 0.009, 7.847], [1.539, 2.659, 7.847], [0.154, 0.331, 9.684], [1.379, 2.347, 9.683], [-1.537, 2.668, 10.063], [0.773, 4.004, 11.708], [3.079, 2.669, 11.714], [-1.534, 2.671, 12.83], [0.772, 1.337, 12.902], [-0.394, 4.653, 14.349], [1.933, 3.356, 14.351], [-0.376, 2.003, 15.708], [-2.703, 3.344, 15.704], [-0.394, 4.662, 17.041], [1.927, 3.358, 17.047], [0.759, 1.336, 18.567], [-1.534, 2.692, 18.621]]}}], "notes_on_the_results": {"notes": ["the search could add or remove atoms at the chemical potentials given, as if from a reservoir, and the interface energy includes what that gained; had the two crystals been their only source, with pure elements left over, the same cells would give 2.11 J/m², or less if those elements reacted in turn"]}, "run_times": ["structure search with the learned potential PET-MAD, 3 runs (68 to 163 atoms): 531 to 841 s each on 16 vCPUs (AMD EPYC).", "r²SCAN relaxation in our DFT code, 2 runs (68 to 163 atoms): 68 to 421 s each on 16 vCPUs (AMD EPYC, Intel Xeon).", "r²SCAN single point in our DFT code (163 atoms): 1,008 s on 16 vCPUs (Intel Xeon).", "r²SCAN single point in our DFT code (68 atoms): 50 s on 16 vCPUs (AMD EPYC)."]}